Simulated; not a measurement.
{"formula": "ZnGa2Te3S", "space_group": "P1", "property": "band gap under pressure", "method": {"name": "r²SCAN+rVV10, from cells of slightly less and more volume with the shape and atoms relaxed, at 0 K", "program": "dft", "known_error": "In our tests of r²SCAN on nine mostly stiff crystals without moments, the gap's dE/d ln V was on average 1.0 eV from the measured one and its dE/dP 7 meV per GPa, though a soft crystal's error per GPa can be many times that."}, "notes": ["The slopes leave out spin–orbit coupling, which can change them.", "The remaining notes are on the crystal's structure and ground state.", "The gap in r²SCAN+rVV10 is typically 20 to 30% too narrow, by our tests.", "With spin–orbit coupling a gap in r²SCAN+rVV10 is usually too narrow, so it needn't be nearer the real one than the gap without."], "caution": "Some of these results are doubtful; see the notes after them.", "values": {"gap_slope_with_pressure_meV_per_GPa": 7.0, "gap_slope_with_log_volume_eV": -0.28, "least_direct_gap_slope_with_log_volume_eV": null, "hydrostatic_bulk_modulus_GPa": 39.5}, "structure": {"cell": {"a": 5.817, "b": 5.843, "c": 6.986, "alpha": 114.53, "beta": 113.03, "gamma": 91.38}, "sites": [["Zn", "1a", 0, 0, 0], ["Ga", "1a", 0.5345, 0.5364, 0.0028], ["Ga", "1a", 0.7601, 0.3014, 0.5267], ["Te", "1a", 0.147, 0.1331, 0.7376], ["Te", "1a", 0.3871, 0.8898, 0.2806], ["Te", "1a", 0.9236, 0.4291, 0.2779], ["S", "1a", 0.6452, 0.6459, 0.7617]], "relaxed_in": "r²SCAN+rVV10", "starting_structure": "a calculated one from the Open Quantum Materials Database"}, "ground_state": {"method": "r²SCAN+rVV10", "program": "dft", "energy_above_hull_meV_per_atom": 29, "band_gap_eV": 1.44, "band_gap_with_spin_orbit_eV": 1.26, "magnetic_order": "none"}, "notes_on_the_results": {"notes": ["With 2% less and more volume (steps of 0.02 in ln V), and the shape and atoms relaxed, the pressure changes by +0.83 and −0.75 GPa, which is a bulk modulus of 39.5 GPa. Each 1% of volume changes a by 0.34%, b by 0.35% and c by 0.31%, and the angles too.", "The r²SCAN+rVV10 gap changes by +4 meV when squeezed and by −7 meV when stretched, so dE/d ln V is −0.28 eV and dE/dP is 7.0 meV per GPa.", "The least direct gap changes by +46 meV when squeezed and by −56 meV when stretched. Those make no single slope. The squeezed side alone gives a dE/d ln V of −2.32 eV and the stretched side −2.81, and neither counts as a result.", "A slope of under 1 eV in the volume is within the method's error, so even its sign is unsure."]}, "run_times": {"this_property": ["r²SCAN+rVV10 relaxation in a fixed cell, 9 runs (7 atoms, 240 k-points): from 16 s (1 step) to 37 s (5 steps) on 16 vCPUs (AMD EPYC), summing to 4.4 min.", "r²SCAN+rVV10 single point with band energies, 3 runs (7 atoms, 4×4×4 k-mesh, bands at 96 k-points): 8 to 12 s each on 16 vCPUs (AMD EPYC), summing to 29 s.", "Together these used 78 vCPU-minutes."]}}